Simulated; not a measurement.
{"series": "Core levels of the products of the adsorption of CF2 on the H-ended close-packed faces of group IV", "what_changes": "the crystal", "about": "These values are gathered from the members' own records, and the series may have further members that aren't given here. A pair of members is compared in the methods that have both. The methods disagree on it if two put it in opposite orders, each by more than any stated margin, and it's otherwise too close to tell if one is within that margin. Signs are counted likewise. A percentage is null where the mean size is within the margin. Agreement between methods doesn't show that they're right.", "quantities": [{"quantity": "C 1s binding energy from the clean face's vacuum level, in eV", "methods_and_checks": ["Plane-wave PAW DFT in VASP 6.6.1, as the difference of total energies with and without a core hole, corrected on a surface for the hole's periodic images. Each functional takes the same structure, which r²SCAN+rVV10 in our DFT code relaxed, mostly from a learned potential's proposal. Each element's binding energies are tied to one measured line, so the functionals' agreement on their size shows little, and it's their changes between members that test them. The runs have a frozen core, and on our test molecules r²SCAN's 2p shifts of Al, Si, P and S were on average 6 to 7% larger than all-electron PySCF's, by up to 0.6 eV, and some metals' were off by as large a share or more. A small shift whose initial- and final-state parts nearly cancel can be off by a larger one. A member with unlike atoms of an element gives the sort that its note names. Unless the quantity names an element, that atom can be of another element from one member to the next, as the one that binds comes first. Outside metals each face has its own zero, its vacuum level, so a change of binding energy between faces includes that of their potentials, and spectra wouldn't show it as it stands. Members can differ in their site and coverage, and their own records have the known errors."], "members": [{"member": "4H-SiC(0001), with one H on each top Si atom", "note": "1s of C in CHF2, bonded to H and 2 F, and to Si of the surface", "r²SCAN": 293.44, "HSE06": 293.53, "PBEsol": 293.35}, {"member": "Si(111), with one H on each top Si atom", "note": "1s of C in CHF2, bonded to H and 2 F, and to Si of the surface", "r²SCAN": 293.06, "HSE06": 293.17, "PBEsol": 292.97}], "agreement": {"margin": 0.1, "all methods": {"on_each_member's_sign": {"agree": 2, "disagree": 0}, "on_each_pair's_order": {"agree": 1, "disagree": 0}}, "HSE06 against r²SCAN": {"on_each_member's_sign": {"agree": 2, "disagree": 0}, "on_each_pair's_order": {"agree": 1, "disagree": 0}, "mean_difference": 0.1, "mean_absolute_difference_as_percent_of_the_mean_size": 0.0, "mean_absolute_difference_in_changes_between_members_as_percent_of_their_mean_size": 5.3}, "PBEsol against r²SCAN": {"on_each_member's_sign": {"agree": 2, "disagree": 0}, "on_each_pair's_order": {"agree": 1, "disagree": 0}, "mean_difference": -0.09, "mean_absolute_difference_as_percent_of_the_mean_size": 0.0, "mean_absolute_difference_in_changes_between_members_as_percent_of_their_mean_size": 0.0}}}, {"quantity": "shift from free CF2's C bonded to 2 F, in eV", "methods_and_checks": ["Plane-wave PAW DFT in VASP 6.6.1, as the difference of total energies with and without a core hole, corrected on a surface for the hole's periodic images. Each functional takes the same structure, which r²SCAN+rVV10 in our DFT code relaxed, mostly from a learned potential's proposal. Each element's binding energies are tied to one measured line, so the functionals' agreement on their size shows little, and it's their changes between members that test them. The runs have a frozen core, and on our test molecules r²SCAN's 2p shifts of Al, Si, P and S were on average 6 to 7% larger than all-electron PySCF's, by up to 0.6 eV, and some metals' were off by as large a share or more. A small shift whose initial- and final-state parts nearly cancel can be off by a larger one. A member with unlike atoms of an element gives the sort that its note names. Unless the quantity names an element, that atom can be of another element from one member to the next, as the one that binds comes first. Outside metals each face has its own zero, its vacuum level, so a change of binding energy between faces includes that of their potentials, and spectra wouldn't show it as it stands. Members can differ in their site and coverage, and their own records have the known errors."], "members": [{"member": "4H-SiC(0001), with one H on each top Si atom", "note": "1s of C in CHF2, bonded to H and 2 F, and to Si of the surface; counted from free CF2's C bonded to 2 F", "r²SCAN": -4.76, "HSE06": -5.03, "PBEsol": -4.76}, {"member": "Si(111), with one H on each top Si atom", "note": "1s of C in CHF2, bonded to H and 2 F, and to Si of the surface; counted from free CF2's C bonded to 2 F", "r²SCAN": -5.14, "HSE06": -5.39, "PBEsol": -5.14}], "agreement": {"margin": 0.1, "all methods": {"on_each_member's_sign": {"agree": 2, "disagree": 0}, "on_each_pair's_order": {"agree": 1, "disagree": 0}}, "HSE06 against r²SCAN": {"on_each_member's_sign": {"agree": 2, "disagree": 0}, "on_each_pair's_order": {"agree": 1, "disagree": 0}, "mean_difference": -0.26, "mean_absolute_difference_as_percent_of_the_mean_size": 5.3, "mean_absolute_difference_in_changes_between_members_as_percent_of_their_mean_size": 5.3}, "PBEsol against r²SCAN": {"on_each_member's_sign": {"agree": 2, "disagree": 0}, "on_each_pair's_order": {"agree": 1, "disagree": 0}, "mean_difference": 0.0, "mean_absolute_difference_as_percent_of_the_mean_size": 0.0, "mean_absolute_difference_in_changes_between_members_as_percent_of_their_mean_size": 0.0}}}, {"quantity": "F 1s binding energy from the clean face's vacuum level, in eV", "methods_and_checks": ["Plane-wave PAW DFT in VASP 6.6.1, as the difference of total energies with and without a core hole, corrected on a surface for the hole's periodic images. Each functional takes the same structure, which r²SCAN+rVV10 in our DFT code relaxed, mostly from a learned potential's proposal. Each element's binding energies are tied to one measured line, so the functionals' agreement on their size shows little, and it's their changes between members that test them. The runs have a frozen core, and on our test molecules r²SCAN's 2p shifts of Al, Si, P and S were on average 6 to 7% larger than all-electron PySCF's, by up to 0.6 eV, and some metals' were off by as large a share or more. A small shift whose initial- and final-state parts nearly cancel can be off by a larger one. A member with unlike atoms of an element gives the sort that its note names. Unless the quantity names an element, that atom can be of another element from one member to the next, as the one that binds comes first. Outside metals each face has its own zero, its vacuum level, so a change of binding energy between faces includes that of their potentials, and spectra wouldn't show it as it stands. Members can differ in their site and coverage, and their own records have the known errors."], "members": [{"member": "4H-SiC(0001), with one H on each top Si atom", "note": "1s of F in CHF2, bonded to C", "r²SCAN": 691.58, "HSE06": 691.53, "PBEsol": 691.59}, {"member": "Si(111), with one H on each top Si atom", "note": "1s of F in CHF2, bonded to C", "r²SCAN": 691.25, "HSE06": 691.21, "PBEsol": 691.25}], "agreement": {"margin": 0.1, "all methods": {"on_each_member's_sign": {"agree": 2, "disagree": 0}, "on_each_pair's_order": {"agree": 1, "disagree": 0}}, "HSE06 against r²SCAN": {"on_each_member's_sign": {"agree": 2, "disagree": 0}, "on_each_pair's_order": {"agree": 1, "disagree": 0}, "mean_difference": -0.045, "mean_absolute_difference_as_percent_of_the_mean_size": 0.0, "mean_absolute_difference_in_changes_between_members_as_percent_of_their_mean_size": 3.0}, "PBEsol against r²SCAN": {"on_each_member's_sign": {"agree": 2, "disagree": 0}, "on_each_pair's_order": {"agree": 1, "disagree": 0}, "mean_difference": 0.005, "mean_absolute_difference_as_percent_of_the_mean_size": 0.0, "mean_absolute_difference_in_changes_between_members_as_percent_of_their_mean_size": 3.0}}}, {"quantity": "shift from free CF2's F bonded to C, in eV", "methods_and_checks": ["Plane-wave PAW DFT in VASP 6.6.1, as the difference of total energies with and without a core hole, corrected on a surface for the hole's periodic images. Each functional takes the same structure, which r²SCAN+rVV10 in our DFT code relaxed, mostly from a learned potential's proposal. Each element's binding energies are tied to one measured line, so the functionals' agreement on their size shows little, and it's their changes between members that test them. The runs have a frozen core, and on our test molecules r²SCAN's 2p shifts of Al, Si, P and S were on average 6 to 7% larger than all-electron PySCF's, by up to 0.6 eV, and some metals' were off by as large a share or more. A small shift whose initial- and final-state parts nearly cancel can be off by a larger one. A member with unlike atoms of an element gives the sort that its note names. Unless the quantity names an element, that atom can be of another element from one member to the next, as the one that binds comes first. Outside metals each face has its own zero, its vacuum level, so a change of binding energy between faces includes that of their potentials, and spectra wouldn't show it as it stands. Members can differ in their site and coverage, and their own records have the known errors."], "members": [{"member": "4H-SiC(0001), with one H on each top Si atom", "note": "1s of F in CHF2, bonded to C; counted from free CF2's F bonded to C", "r²SCAN": -3.91, "HSE06": -3.94, "PBEsol": -3.94}, {"member": "Si(111), with one H on each top Si atom", "note": "1s of F in CHF2, bonded to C; counted from free CF2's F bonded to C", "r²SCAN": -4.24, "HSE06": -4.26, "PBEsol": -4.28}], "agreement": {"margin": 0.1, "all methods": {"on_each_member's_sign": {"agree": 2, "disagree": 0}, "on_each_pair's_order": {"agree": 1, "disagree": 0}}, "HSE06 against r²SCAN": {"on_each_member's_sign": {"agree": 2, "disagree": 0}, "on_each_pair's_order": {"agree": 1, "disagree": 0}, "mean_difference": -0.025, "mean_absolute_difference_as_percent_of_the_mean_size": 0.6, "mean_absolute_difference_in_changes_between_members_as_percent_of_their_mean_size": 3.0}, "PBEsol against r²SCAN": {"on_each_member's_sign": {"agree": 2, "disagree": 0}, "on_each_pair's_order": {"agree": 1, "disagree": 0}, "mean_difference": -0.035, "mean_absolute_difference_as_percent_of_the_mean_size": 0.9, "mean_absolute_difference_in_changes_between_members_as_percent_of_their_mean_size": 3.0}}}, {"quantity": "shift from the substrate's own line, of a surface atom that the species has changed, in eV", "methods_and_checks": ["Plane-wave PAW DFT in VASP 6.6.1, as the difference of total energies with and without a core hole, corrected on a surface for the hole's periodic images. Each functional takes the same structure, which r²SCAN+rVV10 in our DFT code relaxed, mostly from a learned potential's proposal. Each element's binding energies are tied to one measured line, so the functionals' agreement on their size shows little, and it's their changes between members that test them. The runs have a frozen core, and on our test molecules r²SCAN's 2p shifts of Al, Si, P and S were on average 6 to 7% larger than all-electron PySCF's, by up to 0.6 eV, and some metals' were off by as large a share or more. A small shift whose initial- and final-state parts nearly cancel can be off by a larger one. A member with unlike atoms of an element gives the sort that its note names. Unless the quantity names an element, that atom can be of another element from one member to the next, as the one that binds comes first. Outside metals each face has its own zero, its vacuum level, so a change of binding energy between faces includes that of their potentials, and spectra wouldn't show it as it stands. Members can differ in their site and coverage, and their own records have the known errors."], "members": [{"member": "4H-SiC(0001), with one H on each top Si atom", "note": "2p3/2 of surface Si bonded to 3 C, and to C of the species", "r²SCAN": 0.04, "HSE06": 0.06, "PBEsol": 0.03}, {"member": "Si(111), with one H on each top Si atom", "note": "2p3/2 of surface Si bonded to 3 Si, and to C of the species", "r²SCAN": 0.25, "HSE06": 0.27, "PBEsol": 0.21}], "agreement": {"margin": 0.1, "all methods": {"on_each_member's_sign": {"agree": 1, "disagree": 0, "too_close_to_tell": 1}, "on_each_pair's_order": {"agree": 1, "disagree": 0}}, "HSE06 against r²SCAN": {"on_each_member's_sign": {"agree": 1, "disagree": 0, "too_close_to_tell": 1}, "on_each_pair's_order": {"agree": 1, "disagree": 0}, "mean_difference": 0.02, "mean_absolute_difference_as_percent_of_the_mean_size": 13.8, "mean_absolute_difference_in_changes_between_members_as_percent_of_their_mean_size": 0.0}, "PBEsol against r²SCAN": {"on_each_member's_sign": {"agree": 1, "disagree": 0, "too_close_to_tell": 1}, "on_each_pair's_order": {"agree": 1, "disagree": 0}, "mean_difference": -0.025, "mean_absolute_difference_as_percent_of_the_mean_size": 17.2, "mean_absolute_difference_in_changes_between_members_as_percent_of_their_mean_size": 14.3}}}]}